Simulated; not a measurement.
{"material": "amorphous SiO₂/largely crystalline HfO₂ with an oxide layer of 50% Ge and 50% La, at 3.6×10¹⁴ cations/cm²", "family": "thinner and thicker dipole layers between amorphous silica and largely crystalline hafnia", "design": {"dopant": "La", "codopant": "Ge", "share": 50, "cations": 4}, "added_cations_1e14_per_cm2": {"Ge": 1.81, "La": 1.81}, "method": "Learned potentials made this structure. NEP89 quenched the two films, and PET-MAD relaxed them, and then, with every mass set to 25 u, melted the middle of the stack at 5000 K, held it at 3200 K for 4.5 ps, cooled it to 1400 K in 9 ps and then to 100 K, and relaxed it. r²SCAN at 500 eV (PAW, Γ point, dipole correction) then relaxed it for up to 12 steps, towards 0.12 eV/Å. Atoms tagged 0 stayed where the potentials put them, and those tagged 2 moved as one body. The undoped stacks' and crystalline oxides' values were calculated beforehand in the DFT code, with the same PAW files. A threshold shift is the vacuum step of a blank, which is the same stack with a layer of HfO₂, less this stack's. The blank's layer has as many cations as this one. What HSE06 adds to the blank is taken from a blank with eight. No cell was tested for whether bonds still join the silica to the hafnia.", "check_against_measurements": "At this dose the method failed its check. With La, Al and Y, mean shifts from the blank were 0.165 V off, where predicting no shift gives 0.166, though the three came out in the measured order. From the stack with no layer, which wasn't the check's zero, they were 0.05 V off. The measured values were interpolated or scaled from other doses, and the other elements and quantities are unchecked at this one. No measured shift was compared for Ge. Measured with La alone, in other stacks: −55 mV for each 10¹⁴/cm² (Suarez-Segovia et al., IEEE Electron Device Letters), and −0.35 V from a cap of unknown dose (Sato et al., VLSI Symposium 2008).", "limits": "There is no silicon channel, gate metal or fixed charge, and the layer was put at the interface by hand. The potentials have no explicit long-range electrostatics. PET-MAD's energies favour large dipoles more than r²SCAN's do, so it probably exaggerates differences between layers. The slab's free faces can set its gap. The melt's height is fixed by an assumed volume for each oxide, which the added thickness mostly repeats.", "note": "This is one small glass. Its step scatters from glass to glass by 0.6 to 1.2 V, depending on the layer, so only the mean of many is a prediction. A state's shares are as the DFT code divides it among the atoms, and another division would give other shares.", "zero_of_the_shifts": "The blank only adds HfO₂ to HfO₂, which should shift nothing, yet its vacuum step lies 0.21 ± 0.05 V from that of the stack with no layer, for an unknown cause. So the zero of these shifts is unsure by about that much, and those from the blank were mostly more negative than the measured ones.", "threshold_shift_of_all_cells_V": {"mean": -0.225, "standard_error": 0.069, "cells": 127, "mean_from_the_stack_with_no_layer": -0.007}, "r2SCAN": {"vacuum_step_hafnia_less_silica_eV": -1.14, "slab_gap_eV": 4.134, "highest_filled_state_shares": {"O": 0.95, "Si": 0.0, "Hf": 0.05, "La": 0.0, "Ge": 0.0}, "lowest_empty_state_shares": {"O": 0.49, "Si": 0.02, "Hf": 0.15, "La": 0.26, "Ge": 0.09}, "threshold_shift_V": -0.251, "largest_force_left_eV_per_angstrom": 0.1, "dopants": {"Ge": {"effective_coordination_number": 3.95, "oxygen_bond_angstrom": 1.769, "share_of_its_oxygens_on_Si": 0.5, "share_of_its_oxygens_on_Hf": 0.5}, "La": {"effective_coordination_number": 5.85, "oxygen_bond_angstrom": 2.475, "share_of_its_oxygens_on_Si": 0.46, "share_of_its_oxygens_on_Hf": 0.69}}, "Si_O_Si_bridges": 43, "oxygens_on_one_Si": 10, "O_O_bonds": 0}, "structure_from_the_learned_potentials": {"cell_angstrom": [10.5, 10.5, 28.0], "elements": "O O O O O O O O O O Si O O Si O Si O Si Si Si O O Si O Si Si O O O O O O O O O Si Si Si Si O O O O Si Si Si Si O O O O O O Si O Si Si Si O Si Si O O O Si O O O O O O O O O Hf O O Hf O O O O Hf Hf O Hf Hf O O O O O O O Hf Hf Hf O O O Hf O O O O Hf O O O O O Hf Hf O O O O Hf O O O Hf Hf O O Hf Hf O O O Hf O Hf O O Hf Hf O Hf O Hf O O O O O La O O La O O Ge O Ge", "tags": "11111101011001100110110011000111111010000000110010101101010001010100000021221212222211112112111112211221111222121222221121212211222221111121221111111111111", "positions_angstrom": [[2.804, 6.537, 12.623], [4.52, 9.971, 17.295], [10.186, 10.149, 11.082], [1.634, 0.413, 9.585], [9.805, 4.328, 10.832], [0.31, 3.742, 13.291], [4.453, 9.65, 6.786], [8.265, 3.604, 14.061], [8.537, 1.467, 6.337], [8.988, 6.821, 10.831], [3.204, 5.328, 11.605], [7.376, 3.233, 5.024], [0.946, 4.693, 7.026], [3.515, 6.893, 14.038], [5.551, 0.023, 10.516], [6.876, 3.673, 8.947], [5.668, 2.308, 6.549], [5.208, 0.09, 12.097], [1.891, 1.908, 10.15], [7.638, 4.477, 6.065], [7.469, 4.762, 9.971], [6.962, 2.118, 9.476], [7.037, 1.801, 5.809], [3.736, 7.984, 8.844], [9.599, 4.52, 14.014], [0.1, 10.321, 9.521], [4.227, 7.091, 6.438], [0.634, 2.072, 6.617], [2.06, 8.692, 6.919], [0.43, 10.236, 14.002], [2.841, 7.914, 15.126], [3.848, 5.815, 10.22], [8.715, 0.65, 13.03], [0.764, 2.197, 11.292], [9.391, 8.521, 12.875], [10.15, 5.696, 7.049], [8.822, 7.102, 12.419], [1.544, 3.213, 7.355], [5.978, 0.838, 9.196], [6.539, 0.26, 5.432], [0.088, 8.867, 8.751], [5.784, 6.479, 8.414], [7.687, 3.846, 7.563], [4.573, 2.698, 7.675], [5.967, 7.904, 12.454], [4.768, 6.991, 9.606], [0.469, 8.68, 7.169], [9.09, 5.178, 5.924], [5.481, 7.669, 10.914], [5.279, 3.87, 8.589], [3.798, 10.309, 12.821], [10.352, 9.984, 6.393], [3.313, 2.101, 10.935], [9.83, 10.074, 12.68], [9.738, 0.863, 8.524], [0.52, 3.736, 11.688], [5.798, 6.813, 6.807], [8.961, 5.428, 10.014], [4.536, 1.378, 8.631], [9.944, 0.983, 6.923], [3.575, 8.362, 7.255], [6.272, 9.497, 12.722], [6.461, 5.6, 5.978], [7.622, 6.523, 15.892], [6.073, 9.755, 6.648], [4.288, 4.322, 12.312], [9.519, 5.755, 8.543], [6.605, 8.215, 6.496], [3.15, 3.108, 7.014], [6.627, 10.364, 8.064], [1.504, 2.949, 8.943], [10.481, 7.232, 6.652], [4.619, 1.334, 21.159], [0.917, 5.807, 17.372], [1.117, 8.056, 22.548], [1.114, 9.31, 20.965], [1.038, 0.213, 16.675], [6.366, 5.471, 21.448], [5.966, 3.186, 14.985], [1.119, 6.584, 21.161], [6.365, 4.096, 22.918], [8.113, 9.312, 20.966], [9.866, 5.473, 21.448], [4.618, 2.804, 22.55], [9.774, 0.06, 19.267], [9.609, 6.614, 16.737], [4.159, 3.643, 15.584], [9.988, 4.951, 19.396], [8.116, 6.587, 21.158], [8.69, 10.391, 16.17], [2.849, 5.36, 19.427], [1.12, 4.058, 20.968], [9.719, 4.869, 15.582], [5.471, 2.826, 18.674], [1.036, 0.872, 18.607], [4.355, 1.278, 18.342], [7.461, 4.343, 15.907], [2.868, 1.656, 22.976], [2.866, 4.097, 22.927], [3.268, 2.463, 14.039], [6.703, 6.662, 17.756], [9.862, 1.658, 22.976], [2.868, 6.908, 22.976], [6.333, 5.464, 19.377], [8.591, 7.811, 18.05], [2.718, 6.611, 16.859], [9.54, 5.941, 13.246], [6.366, 9.348, 22.924], [8.117, 1.339, 21.15], [4.617, 6.586, 21.157], [4.569, 6.839, 17.785], [9.864, 0.222, 21.449], [4.643, 4.584, 18.734], [6.365, 6.905, 22.975], [9.866, 6.907, 22.974], [4.622, 9.311, 20.963], [4.614, 4.059, 20.967], [2.866, 0.222, 21.448], [3.874, 1.813, 16.465], [2.449, 2.397, 18.753], [1.116, 1.334, 21.165], [4.193, 8.716, 18.782], [4.618, 8.056, 22.548], [10.4, 2.606, 18.512], [2.867, 9.349, 22.917], [8.116, 2.806, 22.544], [1.314, 4.219, 18.748], [5.688, 4.842, 16.863], [8.116, 4.064, 20.962], [6.371, 1.655, 22.973], [8.116, 8.056, 22.549], [9.865, 4.099, 22.92], [6.369, 0.219, 21.448], [6.407, 0.32, 19.268], [3.109, 4.434, 17.211], [7.942, 9.571, 18.881], [8.59, 3.552, 18.835], [3.546, 5.562, 14.969], [1.116, 2.807, 22.553], [7.256, 7.018, 12.747], [2.867, 5.469, 21.453], [9.861, 9.349, 22.921], [7.962, 2.768, 17.028], [10.483, 8.139, 15.864], [2.447, 8.119, 18.06], [4.946, 7.48, 13.619], [3.057, 0.003, 15.05], [5.563, 1.651, 12.571], [1.833, 4.573, 11.286], [7.44, 1.337, 14.646], [8.239, 5.164, 17.748], [2.926, 0.019, 19.308], [10.267, 9.854, 15.687], [6.28, 8.326, 18.819], [4.031, 2.591, 12.471]]}, "structure_after_r2SCAN": {"cell_angstrom": [10.5, 10.5, 28.0], "elements": "O O O O O O O O O O Si O O Si O Si O Si Si Si O O Si O Si Si O O O O O O O O O Si Si Si Si O O O O Si Si Si Si O O O O O O Si O Si Si Si O Si Si O O O Si O O O O O O O O O Hf O O Hf O O O O Hf Hf O Hf Hf O O O O O O O Hf Hf Hf O O O Hf O O O O Hf O O O O O Hf Hf O O O O Hf O O O Hf Hf O O Hf Hf O O O Hf O Hf O O Hf Hf O Hf O Hf O O O O O La O O La O O Ge O Ge", "tags": "11111101011001100110110011000111111010000000110010101101010001010100000021221212222211112112111112211221111222121222221121212211222221111121221111111111111", "positions_angstrom": [[2.774, 6.775, 12.155], [3.987, 10.284, 16.79], [10.052, 10.186, 11.031], [1.596, 0.402, 9.617], [9.773, 4.316, 10.823], [0.107, 3.743, 13.318], [4.453, 9.65, 6.786], [7.968, 3.858, 13.707], [8.537, 1.467, 6.337], [8.922, 6.838, 10.782], [3.132, 5.368, 11.412], [7.376, 3.233, 5.024], [0.946, 4.693, 7.026], [3.223, 7.079, 13.675], [5.55, -0.028, 10.478], [6.876, 3.673, 8.947], [5.668, 2.308, 6.549], [5.078, 0.026, 12.021], [1.853, 1.909, 10.142], [7.638, 4.477, 6.065], [7.452, 4.764, 9.967], [6.958, 2.119, 9.481], [7.037, 1.801, 5.809], [3.736, 7.984, 8.844], [9.383, 4.63, 13.907], [0.068, 10.317, 9.513], [4.227, 7.091, 6.438], [0.634, 2.072, 6.617], [2.06, 8.692, 6.919], [0.001, 10.336, 13.918], [2.491, 8.166, 14.636], [3.732, 5.691, 9.963], [8.374, 0.757, 12.785], [0.762, 2.192, 11.324], [9.039, 8.626, 12.766], [10.15, 5.696, 7.049], [8.686, 7.136, 12.355], [1.544, 3.213, 7.355], [5.978, 0.838, 9.196], [6.539, 0.26, 5.432], [0.088, 8.867, 8.751], [5.784, 6.479, 8.414], [7.687, 3.846, 7.563], [4.573, 2.698, 7.675], [5.838, 7.81, 12.441], [4.706, 6.919, 9.558], [0.469, 8.68, 7.169], [9.09, 5.178, 5.924], [5.344, 7.538, 10.914], [5.279, 3.87, 8.589], [3.633, 10.294, 12.658], [10.352, 9.984, 6.393], [3.319, 2.154, 10.786], [9.497, 10.161, 12.56], [9.738, 0.863, 8.524], [0.45, 3.72, 11.731], [5.798, 6.813, 6.807], [8.942, 5.428, 10.005], [4.536, 1.378, 8.631], [9.944, 0.983, 6.923], [3.575, 8.362, 7.255], [6.088, 9.411, 12.69], [6.461, 5.6, 5.978], [7.305, 6.737, 15.534], [6.073, 9.755, 6.648], [4.26, 4.433, 12.174], [9.519, 5.755, 8.543], [6.605, 8.215, 6.496], [3.15, 3.108, 7.014], [6.627, 10.364, 8.064], [1.504, 2.949, 8.943], [10.481, 7.232, 6.652], [4.102, 1.65, 20.633], [0.568, 5.985, 16.897], [0.6, 8.372, 22.022], [0.598, 9.626, 20.439], [0.567, 0.404, 16.409], [5.849, 5.787, 20.922], [5.582, 3.374, 14.556], [0.602, 6.9, 20.635], [5.848, 4.412, 22.392], [7.596, 9.628, 20.44], [9.35, 5.789, 20.922], [4.102, 3.12, 22.024], [9.275, 0.385, 18.796], [9.161, 6.641, 16.748], [3.758, 3.894, 15.18], [9.494, 5.335, 18.742], [7.6, 6.903, 20.632], [8.229, 10.398, 16.128], [2.352, 5.693, 18.925], [0.603, 4.374, 20.442], [9.274, 4.916, 15.488], [5.084, 3.173, 18.219], [0.589, 1.161, 18.262], [3.981, 1.579, 17.96], [6.997, 4.611, 15.466], [2.352, 1.972, 22.45], [2.35, 4.413, 22.401], [2.966, 2.589, 13.677], [6.169, 6.975, 17.228], [9.345, 1.974, 22.45], [2.352, 7.224, 22.45], [5.739, 5.907, 18.894], [8.085, 7.971, 17.844], [2.233, 6.901, 16.362], [9.554, 6.072, 13.185], [5.849, 9.664, 22.398], [7.6, 1.655, 20.624], [4.1, 6.902, 20.631], [4.052, 7.12, 17.274], [9.348, 0.538, 20.923], [4.148, 4.888, 18.256], [5.849, 7.221, 22.449], [9.35, 7.223, 22.448], [4.106, 9.627, 20.437], [4.097, 4.375, 20.441], [2.35, 0.538, 20.922], [3.472, 2.13, 16.114], [2.039, 2.689, 18.386], [0.599, 1.65, 20.639], [3.681, 9.006, 18.262], [4.102, 8.372, 22.022], [9.956, 2.888, 18.08], [2.35, 9.665, 22.391], [7.6, 3.122, 22.018], [0.904, 4.453, 18.244], [5.177, 5.135, 16.32], [7.6, 4.38, 20.436], [5.854, 1.971, 22.447], [7.599, 8.372, 22.023], [9.348, 4.415, 22.394], [5.852, 0.535, 20.922], [5.899, 0.642, 18.749], [2.659, 4.655, 16.774], [7.491, 9.87, 18.246], [8.111, 3.722, 18.362], [2.938, 5.734, 14.539], [0.6, 3.123, 22.027], [7.128, 6.9, 12.674], [2.351, 5.785, 20.927], [9.345, 9.665, 22.395], [7.518, 2.943, 16.562], [10.053, 8.19, 15.777], [1.944, 8.446, 17.521], [4.81, 7.359, 13.597], [2.626, 0.24, 14.76], [5.433, 1.605, 12.494], [1.764, 4.562, 11.363], [7.167, 1.584, 14.426], [7.548, 5.311, 17.392], [2.468, 0.3, 18.825], [9.844, 9.883, 15.578], [5.763, 8.747, 18.066], [4.009, 2.684, 12.297]]}, "run_times": ["melt and quench of 2 cells with the learned potential PET-MAD, 64 runs (155 atoms): 2,180 to 5,433 s each on 4 vCPUs (AMD EPYC, Intel Xeon).", "r²SCAN relaxation, 128 runs (155 atoms): 104 to 811 s each on 16 vCPUs (AMD EPYC, Intel Xeon).", "HSE06 single point, 4 runs (155 atoms): 494 to 588 s each on 16 vCPUs (AMD EPYC)."]}